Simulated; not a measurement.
{"formula": "LiAsF6·H2O", "space_group": "Imma", "property": "refractive index and optical absorption", "method": {"name": "r²SCAN by independent particles, moved to HSE06's gap, without excitons, local fields, phonons or spin–orbit coupling", "program": "dft", "known_error": "In our tests on 54 crystals with direct gaps over 1.2 eV, it missed the refractive index measured below the gap by 3% on average, while Abbe numbers were about a quarter too high, and absorption near the edge was often only half the measured."}, "notes": ["The onsets share the error of HSE06's gap. In our tests on 19 crystals other than halides to which it gave over 6 eV, HSE06 missed the measured gap, mostly an edge of absorption, by 0.65 eV on average, and was usually too narrow.", "The remaining notes are on the crystal's structure and ground state.", "The gap of a halide in r²SCAN is typically 25 to 35% too narrow, by our tests."], "caution": "Some of these results are doubtful; see the notes after them.", "structure": {"cell": {"a": 7.406, "b": 10.491, "c": 6.129}, "sites": [["Li", "4c", 0.25, 0.25, 0.25], ["H", "8h", 0, 0.1766, 0.5143], ["As", "4a", 0, 0, 0], ["O", "4e", 0, 0.25, 0.4181], ["F", "8h", 0, 0.0293, 0.7221], ["F", "16j", 0.1663, 0.1157, 0.035]], "relaxed_in": "r²SCAN", "starting_structure": "a calculated one from the Materials Project"}, "values": {"refractive_index_at_long_wavelengths": 1.4, "electronic_permittivity": 1.97, "refractive_index_at_589_nm": 1.41, "refractive_index_at_589_nm_by_polarisation": {"along a": 1.4, "along b": 1.42, "along c": 1.41}, "birefringence_at_long_wavelengths": 0.016, "birefringence_at_589_nm": 0.015, "abbe_number": 98, "onset_of_direct_absorption_at_1_per_μm_eV": 7.28, "onset_above_band_gap_eV": 0.18, "onset_of_direct_absorption_at_10_per_μm_eV": 7.83, "direct_absorption_at_589_nm_per_μm": 0, "efficiency_of_an_ideal_solar_cell_0.5_μm_thick_by_direct_absorption_percent": 0.0}, "ground_state": {"method": "r²SCAN", "program": "dft", "energy_above_hull_meV_per_atom": 0, "magnetic_order": "none"}, "notes_on_the_results": {"notes": ["Every transition is moved up by 1.42 eV, which makes the least direct gap 7.10 eV, as in HSE06. That is also its band gap.", "The transition across r²SCAN's least direct gap, at Γ, is forbidden or nearly so: its Kane energy 2|p|²/m is under 0.01 eV. The first transition at that point whose mean Kane energy is 1 eV or more lies 1.58 eV higher.", "Some polarisation reaches 1 per μm at 7.25 eV, but from 8.31 to 8.64 eV none does, and only at 8.69 eV do they all. By axis, it is first reached at 7.25 eV along a, 7.69 eV along b and 8.65 eV along c. In between, the strongest absorption falls back to 0.26 per μm, at 8.36 eV.", "Up to 14 eV, the mean ε₂, smoothed, has peaks of 0.38 at 7.9 eV, 1.4 at 9.6 eV, 0.18 at 11.3 eV and 2.5 at 13.6 eV.", "A weaker band lies below the main absorption, and the onset at 1 per μm may be either's."]}, "run_times": {"this_property": ["HSE06 single point with band energies (22 atoms, 3×3×3 k-mesh, bands at 5 k-points): 19 s on 16 vCPUs (AMD EPYC).", "r²SCAN single point with independent-particle optics, 2 runs (22 atoms, 72 k-points): 17 s (1 k-point for the optics, 41 empty bands) and 4.3 min (60 empty bands) on 4 vCPUs (AMD EPYC).", "Together these used 23 vCPU-minutes."]}}